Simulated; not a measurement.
{"formula": "AuAl", "space_group": "P2_1/m", "property": "surface energy and work function", "of": {"face": "(1 0 0)", "termination": "Al, with Au at 0.68 Å beneath it as cut"}, "method": {"name": "r²SCAN on a slab", "program": "dft", "known_error": "In our r²SCAN tests, work functions were 0.2 eV too low on average and up to 0.7 (37 faces of 16 crystals), and five elements' mean surface energies within 21% of measurement; compounds' are untested."}, "notes": ["The surface stress is rough: in our test on one face of a metal, it went from 0.8 to 1.9 N/m with the mesh and the thickness.", "The cut breaks 18.5 Au–Al (2.62 to 2.69 Å), 9.2 Al–Al (3.00 Å) and 9.2 Au–Au (2.92 Å) bonds per nm², for the two new faces together.", "The slab is bare and stoichiometric. A learned potential (PET-OMat) chose its cut and starting positions, from which r²SCAN relaxed it. A reconstruction may have been missed, and no other thickness was tried.", "The values leave out spin–orbit coupling."], "structure": {"cell": {"a": 6.339, "b": 3.378, "c": 6.403, "beta": 92.9}, "sites": [["Au", "2e", 0.1879, 0.25, 0.5068], ["Au", "2e", 0.3084, 0.25, 0.9769], ["Al", "2e", 0.5475, 0.25, 0.3212], ["Al", "2e", 0.9193, 0.25, 0.8196]], "relaxed_in": "r²SCAN", "starting_structure": "a calculated one from the Materials Project", "slab": {"atoms": 24, "thickness_A": 19.0, "surface_cell": {"a": 3.38, "b": 6.4, "gamma": 90.0}}}, "values": {"surface_energy_J_per_m2": 1.3, "work_function_eV": 4.33, "tensile_surface_stress_averaged_over_directions_N_per_m": 0.4, "outer_atoms_move_out_from_slab_middle_A": {"Al": -0.23}}, "ground_state": {"method": "r²SCAN", "program": "dft", "energy_above_hull_meV_per_atom": 0, "magnetic_order": "none"}, "notes_on_the_results": {"notes": ["Another cut of this face gives 1.24 J/m²."]}, "run_times": {"this_property": ["The learned potential PET-OMat, first guess at the structure, which DFT may not use (8 atoms): 8 s on 4 vCPUs (Intel Xeon).", "The learned potential PET-OMat, screening and relaxations of candidate slabs, 3 runs (at most 112 atoms): from 62 s (1 face) to 4.3 min (14 faces) on 16 vCPUs (AMD EPYC), summing to 7.2 min.", "r²SCAN relaxation in a fixed cell, 5 runs (cell with vacuum): from 60 s (24 atoms, 66 k-points, 5 steps) to 13 min (48 atoms, 36 k-points, 13 steps) on 16 vCPUs (AMD EPYC), summing to 23 min.", "r²SCAN single point, 10 runs: from 11 s (8 atoms, 1,584 k-points) to 3.0 min (48 atoms, 72 k-points, cell with vacuum) on 16 vCPUs, summing to 8.9 min.", "Together these used 10 vCPU-hours.", "These runs were for 5 cuts of its faces together."]}}